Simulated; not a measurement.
{"material": "amorphous SiO₂/largely crystalline HfO₂ with an oxide layer of 75% Al and 25% Sr", "family": "dipole layers between amorphous silica and largely crystalline hafnia", "design": {"dopant": "Al", "codopant": "Sr", "share": 25}, "added_cations_1e14_per_cm2": {"Al": 5.44, "Sr": 1.81}, "method": "Learned potentials made this structure. NEP89 quenched the two films, and PET-MAD relaxed them, and then, with every mass set to 25 u, melted the middle of the stack at 5000 K, held it at 3200 K for 4.5 ps, cooled it to 1400 K in 9 ps and then to 100 K, and relaxed it. r²SCAN at 500 eV (PAW, Γ point, dipole correction) then relaxed it for up to 12 steps, towards 0.12 eV/Å. Atoms tagged 0 stayed where the potentials put them, and those tagged 2 moved as one body. The undoped stacks' and crystalline oxides' values were calculated beforehand in the DFT code, with the same PAW files. A threshold shift is the vacuum step of a blank, which is the same stack with a layer of HfO₂, less this stack's.", "check_against_measurements": "This method missed its check: for six elements, differences between mean shifts were 0.32 V off, where 0.25 was allowed and predicting no change gives 0.44. That supports a large change's direction, and not its size. The other quantities are unchecked. Measured with Al alone, in other stacks: +40 mV for each 10¹⁴/cm² (Suarez-Segovia et al., IEEE Electron Device Letters), and +0.12 V for 0.56 nm of its oxide (Zheng et al., IEEE Transactions on Electron Devices, 2022). Measured with Sr alone, in other stacks: the most negative of five caps of unknown dose (Kirsch et al., Applied Physics Letters, 2008), whose shifts were 0.25 to 0.6 V in size (Sivasubramani et al., VLSI Symposium 2007).", "limits": "There is no silicon channel, gate metal or fixed charge, and the layer was put at the interface by hand. The potentials have no explicit long-range electrostatics. PET-MAD's energies favour large dipoles more than r²SCAN's do, so it probably exaggerates differences between layers. The slab's free faces can set its gap. The melt's height is fixed by an assumed volume for each oxide, which the added thickness mostly repeats.", "note": "This is one small glass. Its step scatters from glass to glass by 0.6 to 1.2 V, depending on the layer, so only the mean of many is a prediction. A state's shares are as the DFT code divides it among the atoms, and another division would give other shares.", "zero_of_the_shifts": "The blank only adds HfO₂ to HfO₂, which should shift nothing, yet its vacuum step lies 0.26 ± 0.05 V from that of the stack with no layer, for an unknown cause. So the zero of these shifts is unsure by about that much, and those from the blank were mostly more negative than the measured ones. This layer's mean shift is negative from the blank and positive from the stack with no layer, so the calculation doesn't show which way it moves a threshold.", "threshold_shift_of_all_cells_V": {"mean": -0.218, "standard_error": 0.081, "cells": 128, "mean_from_the_stack_with_no_layer": 0.046}, "r2SCAN": {"vacuum_step_hafnia_less_silica_eV": -1.162, "slab_gap_eV": 4.459, "highest_filled_state_shares": {"Si": 0.0, "O": 0.94, "Hf": 0.04, "Al": 0.01, "Sr": 0.01}, "lowest_empty_state_shares": {"Si": 0.0, "O": 0.41, "Hf": 0.59, "Al": 0.0, "Sr": 0.0}, "threshold_shift_V": 0.541, "largest_force_left_eV_per_angstrom": 0.057, "dopants": {"Al": {"effective_coordination_number": 4.38, "oxygen_bond_angstrom": 1.807, "share_of_its_oxygens_on_Si": 0.33, "share_of_its_oxygens_on_Hf": 0.67}, "Sr": {"effective_coordination_number": 5.36, "oxygen_bond_angstrom": 2.549, "share_of_its_oxygens_on_Si": 0.45, "share_of_its_oxygens_on_Hf": 0.55}}, "Si_O_Si_bridges": 42, "oxygens_on_one_Si": 12, "O_O_bonds": 0}, "structure_from_the_learned_potentials": {"cell_angstrom": [10.5, 10.5, 29.0], "elements": "Si O O Si Si O O O O Si O O O Si O Si O Si O O O O Si O Si Si Si Si O O Si O O O Si Si Si Si O O O O Si O O O Si O O O O O O O O Si O O O O O O O O O Si O Si O Si O Si O O O Hf O O Hf O Hf Hf Hf O O Hf Hf O Hf O O O Hf O Hf O O O O O Hf Hf O O Hf O Hf O O O O O O Hf Hf O O Hf O O O O O Hf O Hf O O O Hf O Hf O O O Hf Hf O O Hf O O O O O O O Al O O Sr O Al O Sr Al Al Al O O Al O O", "tags": "0111101011101010110111000111001100110100100001010011111111011110001000012122112121212112222112111121222122111121111221221211222222122112121121211111111111111111111", "positions_angstrom": [[6.169, 8.598, 8.655], [0.432, 0.083, 11.642], [9.77, 3.044, 10.08], [9.531, 10.058, 11.052], [9.031, 3.049, 14.01], [3.147, 6.063, 6.896], [3.877, 4.989, 13.649], [7.966, 6.501, 6.152], [5.517, 8.075, 10.094], [7.462, 0.362, 13.243], [8.158, 1.776, 13.486], [3.481, 0.656, 8.316], [7.981, 4.012, 14.786], [1.668, 5.991, 7.586], [7.271, 2.835, 17.558], [1.436, 3.488, 6.287], [0.254, 8.182, 13.804], [1.511, 1.096, 12.292], [7.749, 8.847, 8.846], [2.348, 3.243, 15.018], [5.128, 1.257, 10.308], [1.666, 7.308, 11.726], [9.06, 3.06, 6.632], [9.16, 4.525, 7.277], [2.323, 1.757, 8.503], [10.464, 3.675, 11.413], [8.592, 9.435, 15.818], [1.81, 6.124, 10.625], [2.502, 4.258, 5.274], [5.231, 5.897, 5.496], [8.647, 7.737, 9.634], [9.43, 3.891, 12.648], [0.892, 1.212, 9.025], [1.892, 6.64, 9.066], [6.241, 7.375, 11.395], [2.493, 4.789, 14.575], [6.396, 6.218, 6.64], [1.448, 7.216, 13.344], [6.425, 4.864, 7.577], [9.197, 1.808, 7.666], [10.195, 2.601, 15.015], [5.918, 7.503, 7.496], [6.14, 3.351, 7.0], [2.119, 2.193, 6.951], [5.834, 2.175, 8.07], [2.987, 2.752, 9.64], [3.899, 4.96, 5.923], [6.257, 8.148, 12.804], [10.445, 3.09, 5.692], [4.702, 3.563, 6.251], [2.652, 7.89, 14.266], [3.002, 1.079, 11.674], [0.611, 5.057, 10.874], [1.046, 2.64, 12.043], [5.624, 5.865, 11.855], [3.905, 2.148, 10.883], [3.217, 5.418, 10.984], [9.044, 0.557, 9.886], [7.493, 2.953, 6.118], [4.538, 3.351, 11.762], [7.73, 6.995, 10.781], [9.777, 8.571, 10.44], [1.359, 5.598, 13.706], [9.209, 6.753, 8.484], [0.376, 6.528, 6.665], [5.028, 0.92, 8.734], [8.293, 10.081, 12.095], [9.854, 1.72, 9.148], [5.696, 10.062, 8.234], [9.309, 6.097, 7.035], [1.32, 4.409, 7.647], [4.299, 4.928, 12.053], [7.424, 10.145, 21.908], [5.522, 10.156, 16.075], [2.171, 2.41, 23.674], [5.675, 3.781, 22.199], [9.374, 3.464, 19.878], [8.076, 9.947, 17.315], [3.926, 6.365, 23.302], [2.211, 0.971, 19.798], [2.174, 3.78, 22.201], [2.377, 10.093, 18.142], [9.174, 9.031, 22.201], [2.011, 8.636, 16.65], [5.677, 5.22, 23.725], [7.483, 2.266, 19.477], [3.564, 7.383, 16.205], [7.423, 7.619, 21.717], [0.426, 6.366, 23.302], [0.422, 7.618, 21.717], [9.174, 7.661, 23.675], [5.668, 8.614, 20.032], [1.262, 9.555, 14.967], [5.676, 10.47, 23.724], [2.165, 4.735, 18.329], [5.591, 3.264, 19.996], [9.132, 6.291, 20.03], [6.363, 0.685, 19.268], [2.172, 7.66, 23.677], [2.136, 8.746, 19.829], [2.174, 9.03, 22.203], [7.426, 6.366, 23.301], [3.919, 7.618, 21.718], [4.139, 0.629, 18.176], [0.425, 1.117, 23.299], [0.424, 10.144, 21.911], [0.431, 1.935, 19.454], [8.426, 7.823, 15.641], [0.354, 5.504, 18.448], [3.881, 6.059, 17.94], [0.421, 2.368, 21.715], [9.976, 8.078, 17.927], [6.063, 4.976, 16.441], [0.361, 7.299, 19.624], [7.147, 6.892, 19.868], [9.174, 10.469, 23.725], [3.918, 2.368, 21.715], [5.463, 4.69, 18.333], [0.426, 4.895, 21.912], [2.175, 10.469, 23.725], [9.062, 1.005, 19.486], [5.672, 2.411, 23.67], [2.223, 3.506, 19.984], [3.866, 7.41, 19.619], [2.177, 5.218, 23.726], [3.925, 1.117, 23.3], [9.172, 2.411, 23.671], [3.925, 4.894, 21.911], [5.672, 7.661, 23.673], [9.175, 3.782, 22.199], [7.141, 7.657, 18.045], [7.425, 1.118, 23.298], [3.924, 10.144, 21.911], [5.202, 7.778, 15.199], [2.21, 6.215, 19.807], [5.674, 9.032, 22.2], [3.874, 2.102, 19.582], [7.42, 2.37, 21.714], [3.892, 3.372, 17.958], [5.932, 9.705, 18.021], [9.176, 5.22, 23.725], [9.297, 8.874, 20.14], [7.426, 4.897, 21.909], [5.336, 6.009, 19.954], [10.01, 10.108, 15.611], [5.846, 0.294, 13.347], [0.434, 0.14, 18.318], [9.191, 4.926, 18.866], [7.357, 4.938, 19.061], [2.066, 0.765, 16.312], [6.825, 6.211, 14.309], [0.961, 2.943, 17.678], [1.133, 2.28, 15.972], [1.701, 0.598, 13.795], [4.381, 1.765, 15.832], [9.377, 9.86, 18.667], [5.806, 9.304, 14.444], [8.662, 7.136, 17.205], [7.633, 9.871, 14.581], [8.792, 5.374, 17.088], [7.632, 4.168, 16.487], [2.574, 5.572, 15.999], [4.132, 8.565, 17.921]]}, "structure_after_r2SCAN": {"cell_angstrom": [10.5, 10.5, 29.0], "elements": "Si O O Si Si O O O O Si O O O Si O Si O Si O O O O Si O Si Si Si Si O O Si O O O Si Si Si Si O O O O Si O O O Si O O O O O O O O Si O O O O O O O O O Si O Si O Si O Si O O O Hf O O Hf O Hf Hf Hf O O Hf Hf O Hf O O O Hf O Hf O O O O O Hf Hf O O Hf O Hf O O O O O O Hf Hf O O Hf O O O O O Hf O Hf O O O Hf O Hf O O O Hf Hf O O Hf O O O O O O O Al O O Sr O Al O Sr Al Al Al O O Al O O", "tags": "0111101011101010110111000111001100110100100001010011111111011110001000012122112121212112222112111121222122111121111221221211222222122112121121211111111111111111111", "positions_angstrom": [[6.169, 8.598, 8.655], [0.369, 0.119, 11.65], [9.763, 3.066, 10.034], [9.506, 10.051, 11.019], [8.985, 3.055, 13.879], [3.147, 6.063, 6.896], [3.846, 5.037, 13.602], [7.966, 6.501, 6.152], [5.488, 8.066, 10.062], [7.407, 0.396, 13.097], [8.141, 1.802, 13.268], [3.481, 0.656, 8.316], [7.912, 3.992, 14.643], [1.668, 5.991, 7.586], [7.239, 2.9, 17.395], [1.436, 3.488, 6.287], [0.262, 8.256, 13.695], [1.494, 1.125, 12.221], [7.749, 8.847, 8.846], [2.276, 3.298, 14.89], [5.139, 1.273, 10.301], [1.706, 7.359, 11.654], [9.06, 3.06, 6.632], [9.16, 4.525, 7.277], [2.323, 1.757, 8.503], [10.463, 3.708, 11.354], [8.592, 9.517, 15.66], [1.817, 6.134, 10.608], [2.502, 4.258, 5.274], [5.231, 5.897, 5.496], [8.647, 7.737, 9.628], [9.421, 3.942, 12.568], [0.892, 1.212, 9.025], [1.892, 6.64, 9.066], [6.218, 7.373, 11.351], [2.445, 4.846, 14.492], [6.396, 6.218, 6.64], [1.451, 7.278, 13.26], [6.425, 4.864, 7.577], [9.197, 1.808, 7.666], [10.131, 2.589, 14.894], [5.918, 7.503, 7.496], [6.14, 3.351, 7.0], [2.119, 2.193, 6.951], [5.834, 2.175, 8.07], [3.01, 2.784, 9.595], [3.899, 4.96, 5.923], [6.214, 8.177, 12.736], [10.445, 3.09, 5.692], [4.702, 3.563, 6.251], [2.667, 7.944, 14.164], [2.954, 1.054, 11.54], [0.598, 5.097, 10.84], [1.052, 2.674, 11.976], [5.616, 5.862, 11.817], [3.898, 2.156, 10.849], [3.21, 5.397, 10.949], [9.032, 0.555, 9.856], [7.493, 2.953, 6.118], [4.511, 3.339, 11.772], [7.717, 6.998, 10.764], [9.789, 8.568, 10.416], [1.324, 5.666, 13.629], [9.209, 6.753, 8.484], [0.376, 6.528, 6.665], [5.028, 0.92, 8.734], [8.225, 10.038, 12.0], [9.854, 1.72, 9.148], [5.696, 10.062, 8.234], [9.309, 6.097, 7.035], [1.32, 4.409, 7.647], [4.289, 4.929, 12.022], [7.476, 10.222, 21.712], [5.481, 10.209, 15.906], [2.223, 2.487, 23.478], [5.727, 3.858, 22.002], [9.421, 3.535, 19.685], [8.071, 10.027, 17.154], [3.978, 6.442, 23.105], [2.266, 1.059, 19.61], [2.226, 3.857, 22.005], [2.416, 10.163, 17.998], [9.226, 9.108, 22.005], [2.021, 8.688, 16.534], [5.729, 5.296, 23.529], [7.514, 2.342, 19.313], [3.584, 7.437, 16.08], [7.475, 7.696, 21.521], [0.478, 6.443, 23.105], [0.474, 7.695, 21.521], [9.226, 7.738, 23.478], [5.723, 8.709, 19.829], [1.271, 9.612, 14.874], [5.728, 10.547, 23.528], [2.201, 4.807, 18.144], [5.633, 3.368, 19.825], [9.192, 6.356, 19.838], [6.337, 0.801, 19.124], [2.224, 7.737, 23.48], [2.186, 8.822, 19.676], [2.226, 9.107, 22.006], [7.478, 6.443, 23.104], [3.971, 7.695, 21.522], [4.177, 0.701, 17.979], [0.477, 1.194, 23.103], [0.476, 10.221, 21.715], [0.462, 1.992, 19.288], [8.452, 7.906, 15.46], [0.393, 5.585, 18.251], [3.937, 6.13, 17.776], [0.473, 2.445, 21.519], [10.001, 8.158, 17.732], [6.105, 5.081, 16.289], [0.406, 7.376, 19.428], [7.22, 6.973, 19.672], [9.226, 10.546, 23.528], [3.97, 2.445, 21.519], [5.505, 4.77, 18.168], [0.478, 4.972, 21.715], [2.227, 10.546, 23.529], [9.074, 1.073, 19.286], [5.724, 2.488, 23.474], [2.282, 3.582, 19.797], [3.92, 7.476, 19.445], [2.229, 5.295, 23.53], [3.977, 1.194, 23.103], [9.224, 2.488, 23.474], [3.977, 4.972, 21.715], [5.724, 7.738, 23.476], [9.227, 3.859, 22.003], [7.191, 7.705, 17.845], [7.477, 1.195, 23.101], [3.976, 10.221, 21.715], [5.225, 7.802, 15.096], [2.253, 6.294, 19.607], [5.726, 9.109, 22.004], [3.94, 2.173, 19.393], [7.472, 2.447, 21.518], [3.937, 3.442, 17.77], [5.937, 9.804, 17.862], [9.228, 5.297, 23.528], [9.322, 8.941, 19.946], [7.478, 4.974, 21.713], [5.405, 6.097, 19.781], [10.008, 10.197, 15.454], [5.798, 0.324, 13.199], [0.467, 0.193, 18.181], [9.246, 4.995, 18.674], [7.417, 5.017, 18.865], [2.058, 0.823, 16.194], [6.879, 6.264, 14.206], [0.961, 3.0, 17.521], [1.09, 2.314, 15.836], [1.76, 0.66, 13.72], [4.345, 1.818, 15.656], [9.402, 9.925, 18.478], [5.78, 9.331, 14.308], [8.712, 7.19, 17.007], [7.596, 9.965, 14.466], [8.84, 5.424, 16.879], [7.642, 4.222, 16.341], [2.541, 5.621, 15.915], [4.16, 8.641, 17.755]]}, "run_times": ["melt and quench of 2 cells with the learned potential PET-MAD, 64 runs (163 atoms): 3,071 to 5,896 s each on 4 vCPUs (AMD EPYC, Intel Xeon).", "r²SCAN relaxation, 128 runs (163 atoms): 116 to 960 s each on 16 vCPUs (AMD EPYC, Intel Xeon).", "HSE06 single point, 4 runs (163 atoms): 497 to 855 s each on 16 vCPUs (AMD EPYC, Intel Xeon)."]}